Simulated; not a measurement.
{"formula": "YNbRh2Sb2", "space_group": "Pmn2_1", "property": "large polarons", "method": {"name": "r²SCAN, by Fröhlich's model and Feynman's solution of it, from the band masses, the Born charges and the vibrations at Γ", "program": "dft", "known_error": "In our tests on six simple semiconductors and halides, the electrons' coupling lay within 20% of the value that follows from measurements in five (listed by Devreese, arXiv:cond-mat/0004497) and was half of it in CuCl (whose measured phonon we took from memory), and holes, edges of d or f bands and compounds of Pb, Bi or Po weren't tested."}, "notes": ["Spin–orbit coupling is left out. Where an edge is made of the levels of Sb, other than s levels, it can change that carrier's mass severalfold, and the other values change with the mass.", "Masses are in electron masses, at the polar phonons' energy from each band edge, and α is the Fröhlich coupling. The model leaves out short-range forces, which can trap a carrier whatever its α.", "Here k is in the reciprocal vectors of the cell that is given."], "caution": "Some of these results are doubtful; see the notes after them.", "values": {"electron_frohlich_coupling": 0.361, "electron_polaron_binding_meV": 9.9, "electron_polaron_mass_m_e": 0.92, "hole_frohlich_coupling": 0.359, "hole_polaron_binding_meV": 9.7, "hole_polaron_mass_m_e": 0.74, "mean_longitudinal_polar_phonon_meV": 27}, "structure": {"cell": {"a": 4.476, "b": 8.972, "c": 6.337}, "sites": [["Y", "2a", 0, 0.1236, 0], ["Nb", "2a", 0, 0.6208, 0.0142], ["Rh", "2a", 0, 0.3905, 0.2737], ["Rh", "2a", 0, 0.849, 0.2341], ["Sb", "2a", 0, 0.13, 0.4957], ["Sb", "2a", 0, 0.624, 0.523]], "relaxed_in": "r²SCAN", "starting_structure": "a calculated one from the Open Quantum Materials Database"}, "ground_state": {"method": "r²SCAN", "program": "dft", "energy_above_hull_meV_per_atom": 0, "magnetic_order": "none"}, "notes_on_the_results": {"notes": ["ε∞ is 16.75 and ε₀ is 23.2, and 1/ε∞ − 1/ε₀, as a mean over directions, is 0.0166. The longitudinal polar modes that screen most lie between 22 and 32 meV.", "Electrons, at a point near k = (0.46, 0, 0): the conductivity mass is 0.86, and α uses ⟨√m⟩² = 0.92. Summed over the polar modes, α is 0.36, and with a mean phonon of 27 meV the length √(ħ/2mω) is 12.3 Å. The polaron is bound by 9.9 meV, and its mass is 0.92. With the band's anisotropy, the coupling adds to the polaron's mass, to first order, as α = 0.40 would in a round band. By direction and band, the masses run from about 0.51 to 1.9 or more, so one mass stands for them only roughly.", "Holes, at Γ: the conductivity mass is 0.68, and α uses ⟨√m⟩² = 0.88. Summed over the polar modes, α is 0.36, and with a mean phonon of 27 meV the length √(ħ/2mω) is 12.7 Å. The polaron is bound by 9.7 meV, and its mass is 0.74. With the band's anisotropy, the coupling adds to the polaron's mass, to first order, as α = 0.49 would in a round band. By direction and band, the masses run from about 0.32 to 16 or more, so one mass stands for them only roughly.", "Each band within 0.12 eV of an edge is calculated out to 0.4 Å⁻¹ from it, and interpolated smoothly between the calculated directions. The conductivity mass is from the carriers' mean squared speed in those bands, by Boltzmann's weights. Their kT is set to two fifths of the phonons' energy, so that a parabolic band's current would be carried at that energy.", "For the coupling and the range of masses, a band is taken as a parabola in each direction, which understates α and the polaron's mass where it flattens further out. Where it doesn't reach the phonons' energy, the parabola is fitted where it comes nearest to that, and is rough. In the coupling, a split-off band counts by its Boltzmann factor at 300 K, or is left out if it's over 0.04 eV away and flat in some direction. A polaron's mass is the conductivity mass times the factor that Feynman's whole solution gives for the ellipsoid that best fits its band.", "With so narrow a calculated gap, ε∞ and a light band's mass can be far off, and the polarons' values with them.", "The remaining notes are on the crystal's structure and ground state.", "Without spin–orbit coupling, a narrow gap in r²SCAN of a compound of Sb, Te, Hg or Tl can be too wide as well as too narrow."]}, "run_times": {"this_property": ["r²SCAN DFPT Γ-point phonons, permittivity and Born charges with their ground state (12 atoms, 96 k-points, further k-points of its own for the field's response): 4.3 min on 16 vCPUs (Intel Xeon).", "r²SCAN single point with band energies (12 atoms, 96 k-points, bands at 98 k-points): 52 s on 16 vCPUs (Intel Xeon).", "r²SCAN single point with band energies (12 atoms, 96 k-points, bands at 56 k-points): 67 s on 4 vCPUs (Intel Xeon).", "Together these used 87 vCPU-minutes."]}}